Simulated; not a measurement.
{"formula": "Sr2PtAmO6", "space_group": "P2_1/c", "property": "orbital make-up of the electronic states", "method": {"name": "r²SCAN, with Löwdin's projections of the states", "program": "our DFT code", "known_error": "In our tests on 61 crystals, our DFT code and VASP agreed within 0.05 eV on a centre and 1 point on a share nine times in ten, but another choice of orbitals often changes a share by 10 to 60% of itself, and typically moves a centre by 0.1 eV, or by 0.3 for an early metal's d and 0.7 for a metal's p."}, "notes": ["Our DFT code projects the states on free atoms' orbitals, made orthogonal by Löwdin's method, and our own script averages over energy, so counts and shares are approximate.", "A shell's centre is the mean energy of the middle 80% of its filled states, over all its element's atoms, and its marks are the means around their 10% and 90% points. Its count includes its share of the bonds, so a formally empty shell has one too.", "What a shell has below the lowest energy that is counted, as in the 2s bands of N, O and F, is left out, so its count can be short.", "Energies are from the valence-band top, and states are counted down to −12 eV. A shell may have gaps between its marks, so its centre is a mean and needn't be a level. Weight in a distant band can pull a mark far out, and the centre too.", "In reality the 5f states of Am are much changed by spin–orbit coupling and by correlation, which are left out, so their figures are only a rough guide.", "The shares of the highest filled and the lowest empty state are means over any states that are degenerate with them. Those within 0.3 eV can differ, since a flatter band nearby can outweigh that state.", "The rest of the states lies in shells that aren't named, such as most elements' outer s, or in no orbital, as between the atoms. Most metals' empty p shells aren't projected on, so their neighbours' counts and shares take in part of that weight.", "The empty d shell of Sr is projected on for the shares, and not for the counts.", "The d shells of Sr and Am are wide enough to take in part of the neighbours' states, so their weight in the filled states can be too high.", "These states are calculated without spin–orbit coupling, which would split Pt 5d.", "The remaining notes are on the crystal's structure and ground state.", "Nearly all the compounds of Am from which the hull is built are copies of like elements' compounds, so a missing competing phase is likelier than usual.", "A partly filled 5f shell has several states in r²SCAN, and a calculation can end in one that is up to 0.1 eV per atom above the lowest, with another gap and another ranking of the magnetic orders. In our tests against measurement, r²SCAN bound trivalent americium too weakly, by about 0.8 eV for each Am atom, and tetravalent by 0.4. So it can make americium divalent where it really isn't.", "The ground state's moments on americium are the spins alone, without the orbital moments that spin–orbit coupling brings. In trivalent americium, the usual kind, the orbital moment cancels the spin, so americium may really have no moment.", "r²SCAN puts the filled 5f levels of americium too high and the empty ones too low, so the real gap may be much wider than r²SCAN's, as it was by 1.5 to 2 eV in our tests of three dioxides.", "r²SCAN can choose the wrong magnetic order, or give one to a crystal that really has none."], "values": {"filled_shells": {"Pt 5d": {"electrons_per_atom": 7.6, "centre_eV": -4.04, "lower_mark_eV": -6.3, "upper_mark_eV": -0.7}, "Am 6d": {"electrons_per_atom": 1.5, "centre_eV": -3.89, "lower_mark_eV": -6.2, "upper_mark_eV": -1.9}, "Am 5f": {"electrons_per_atom": 5.9, "centre_eV": -1.45, "lower_mark_eV": -3.5, "upper_mark_eV": -0.4}, "O 2p": {"electrons_per_atom": 4.9, "centre_eV": -3.34, "lower_mark_eV": -5.9, "upper_mark_eV": -1.3}}, "shares_within_0.3_eV_of_the_valence_band_top_percent": {"Am 5f": 41, "O 2p": 39, "Pt 5d": 15, "Sr 4d": 1, "the rest": 4}, "shares_within_0.3_eV_of_the_conduction_band_bottom_percent": {"Am 5f": 66, "O 2p": 20, "Pt 5d": 8, "Sr 4d": 1, "the rest": 4}, "shares_of_the_highest_filled_state_percent": {"Am 5f": 55, "O 2p": 41, "Sr 4d": 1, "the rest": 3}, "shares_of_the_lowest_empty_state_percent": {"Am 5f": 69, "O 2p": 18, "Pt 5d": 8, "the rest": 4}, "other_spins_edge_below_the_valence_band_top_eV": 0.47, "other_spins_edge_above_the_conduction_band_bottom_eV": 1.58, "top_and_bottom_have_opposite_spins": false}, "structure": {"cell": {"a": 5.827, "b": 5.88, "c": 9.933, "beta": 124.95}, "sites": [["Sr", "4e", 0.2373, 0.038, 0.7476], ["Pt", "2a", 0, 0, 0], ["Am", "2d", 0.5, 0, 0.5], ["O", "4e", 0.1596, 0.2229, 0.4582], ["O", "4e", 0.2311, 0.7052, 0.459], ["O", "4e", 0.3208, 0.0215, 0.2394]], "relaxed_in": "r²SCAN", "starting_structure": "a guess, made by putting other elements into another crystal's structure, with its cell estimated from like compounds, by learned potentials and a fit to DFT's volumes"}, "ground_state": {"method": "r²SCAN", "program": "our DFT code", "energy_above_hull_meV_per_atom": 0, "magnetic_order": "ferromagnetic"}, "run_times": {"this_property": ["Our DFT code, r²SCAN single point with density of states, 2 runs (20 atoms, 100 k-points, 700-point k-mesh for the density of states, spin-polarised): 2.8 to 4.5 min each on 16 vCPUs (Intel Xeon).", "Of these, the runs added for the analysis of the shells (methods run: r²SCAN) used 72 vCPU-minutes.", "Of these, the runs added for the analysis of the band edges (methods run: r²SCAN) used 44 vCPU-minutes.", "A calculation may also rest on runs that weren't added for it."]}}